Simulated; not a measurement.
{"formula": "Rb2NaAl6F21", "space_group": "C2", "property": "point defect", "of": {"defect": "V on Al's site", "site": ["Al", "4c", 0.1867, 0.2154, 0.31]}, "method": {"name": "HSE06 supercell at one k-point, with the atoms held where r²SCAN left them after a search in PBEsol, and corrected for its size", "program": "VASP 6.6.1, with our DFT code for the band gap and the permittivities, and pydefect 0.10.1 for the correction", "known_error": "Twelve levels of V to Ni in five semiconductors, none an oxide or halide, lay 0.2 eV too near the valence band on average and up to 0.75."}, "notes": ["VASP then ran HSE06 on five of the defect's structures and on the perfect cell, with the atoms held. Those are the states that were stable in r²SCAN or might become so, with any other spin that lay lowest in PBEsol but that neither of the two could hold, and the hybrid hasn't tested any other charge. The valence-band top is the perfect cell's highest level, moved by r²SCAN's step from its k-point to the true top, and the gap of 9.6 eV is HSE06's by our DFT code.", "Only the nearest neighbours are listed, so longer bonds may be left out.", "The remaining notes are on the crystal's structure and ground state.", "The gap of a halide in r²SCAN is typically 25 to 35% too narrow, by our tests."], "caution": "Some of these results are doubtful; see the notes after them.", "structure": {"cell": {"a": 12.044, "b": 6.975, "c": 10.149, "beta": 113.2}, "sites": [["Rb", "4c", 0.1368, 0, 0.9067], ["Na", "2a", 0, 0.4787, 0], ["Al", "4c", 0.0635, 0.4651, 0.6909], ["Al", "4c", 0.1867, 0.2154, 0.31], ["Al", "4c", 0.1867, 0.716, 0.307], ["F", "2b", 0, 0.5127, 0.5], ["F", "4c", 0.0347, 0.6489, 0.2861], ["F", "4c", 0.0526, 0.2839, 0.3397], ["F", "4c", 0.1075, 0.2239, 0.1252], ["F", "4c", 0.1231, 0.4222, 0.8757], ["F", "4c", 0.1402, 0.717, 0.12], ["F", "4c", 0.1454, 0.9647, 0.3118], ["F", "4c", 0.1603, 0.2833, 0.6641], ["F", "4c", 0.1754, 0.6495, 0.712], ["F", "4c", 0.2308, 0.4656, 0.3133], ["F", "4c", 0.2305, 0.7045, 0.4989]], "relaxed_in": "r²SCAN", "starting_structure": "a measured one from the Crystallography Open Database"}, "values": {"host_band_gap_eV": 9.56, "stable_charges": [2, 1, 0, -1], "transition_levels": [{"charges": "+2/+1", "above_valence_band_eV": 0.49, "below_conduction_band_eV": 9.07}, {"charges": "+1/0", "above_valence_band_eV": 3.21, "below_conduction_band_eV": 6.36}, {"charges": "0/-1", "above_valence_band_eV": 6.75, "below_conduction_band_eV": 2.81}]}, "ground_state": {"method": "r²SCAN", "program": "our DFT code", "energy_above_hull_meV_per_atom": 1, "magnetic_order": "none"}, "notes_on_the_results": {"notes": ["By its imaginary polar vibration the perfect crystal would distort at 0 K, and these numbers are for the undistorted form.", "Charges from +2 to −2 were calculated, in a supercell of 90 atoms whose images lie 10.1 Å apart. There, at one mean-value k-point, away from Γ, VASP relaxed 31 defect structures with PBEsol, and then, with r²SCAN, the best at each charge that the defect held. A relaxation stops, often at its first step in the second functional, once it is predicted to gain under 4 meV more in the first or 8 meV in the second, and that gain is counted. One that runs out of steps may have up to 50 meV left. The size correction (after Kumagai and Oba) uses a static permittivity taken as 4.8 to 11.6 by axis. In our DFT code's perturbation theory with r²SCAN a polar vibration is imaginary, at 26i cm⁻¹, so the crystal has no static permittivity of its own, and that vibration is taken as real and very soft. Of three sites it is on the one that is lowest at a charge of +2, by 0.02 and 0.06 eV in PBEsol. Its other charges were started only there, and on another site its levels may differ.", "As the Fermi level rises through the gap, the defect's charge goes from +2 to +1, then 0, then −1. (+2/+1) lies 0.49 eV above the valence-band top and 9.07 eV below the conduction-band bottom. (+1/0) lies 3.21 eV above the valence-band top and 6.36 eV below the conduction-band bottom. (0/−1) lies 6.75 eV above the valence-band top and 2.81 eV below the conduction-band bottom.", "Counting from the valence-band top, the study from r²SCAN's energies, in the same gap, has (+2/+1) at 1.30 eV; (+1/0) at 3.70 eV; (0/−1) at 6.86 eV.", "At a charge of +2, it has 6 F at 1.74 to 1.80 Å, where Al had 6 F at 1.74 to 1.82 Å. At a charge of +1, with one unpaired electron and 91% of the atoms' spin on one V, it has 6 F at 1.76 to 1.88 Å, where Al had 6 F at 1.74 to 1.82 Å. At a charge of 0, with two unpaired electrons and 98% of the atoms' spin on one V, it has 6 F at 1.86 to 1.95 Å, where Al had 6 F at 1.74 to 1.82 Å. At a charge of −1, with three unpaired electrons and 98% of the atoms' spin on one V, it has 6 F at 2.01 to 2.05 Å, where Al had 6 F at 1.74 to 1.82 Å.", "In HSE06 some of the charge is in a band at a charge of −2, so that state is left out.", "At a charge of 0 at least one starting structure didn't settle, or rearranged the whole cell, and is left out. Where V has a partly filled d or f shell, its levels are less sure, since its structures and spins come from semilocal functionals, and a hybrid too can misplace such a shell.", "In the study in r²SCAN, the last hole at a charge of +2 is bound hardly more deeply, if at all, than one that traps itself in the perfect crystal, which gains 1.97 eV with its self-interaction avoided. So it may belong or pass to the host, and that charge may not be stable. HSE06 often makes so wide a gap too narrow, by a few tenths of an eV or, in the widest, by over 2 eV, so levels may lie further from one edge or both than is given, and one just inside the true gap may be missed."]}, "run_times": {"this_property": ["Our DFT code, r²SCAN single point (30 atoms, 24 k-points): 17 s on 4 vCPUs (Intel Xeon).", "Our DFT code, HSE06 single point with band energies (30 atoms, 15 k-points, bands at 1 k-point): 96 s on 16 vCPUs (AMD EPYC).", "Our DFT code, r²SCAN single point with band energies (30 atoms, 63 k-points, bands at 4 k-points): 12 s on 16 vCPUs (AMD EPYC).", "Our DFT code, r²SCAN DFPT Γ-point phonons, permittivity and Born charges with their ground state (30 atoms, 24 k-points, further k-points of its own for the field's response): 72 s on 16 vCPUs (AMD EPYC).", "pydefect, finite-size charge corrections, 32 runs: 2 to 4 s each on 4 vCPUs, summing to 83 s.", "Its runs, timed or not, include those on the perfect crystal, and the semilocal search for the defect's structures."]}}